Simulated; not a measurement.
{"formula": "CaCoF5", "space_group": "P2_1/c", "property": "refractive index and optical absorption", "method": {"name": "r²SCAN+U by independent particles, moved to HSE06's gap, without excitons, local fields, phonons or spin–orbit coupling", "program": "dft", "known_error": "We have no test on magnets, and in our tests on 54 other crystals with direct gaps over 1.2 eV, it missed the refractive index measured below the gap by 3% on average."}, "notes": ["In a magnet one shift for all transitions is crude, and those within an ion's own shell, which colour many such crystals, are missing.", "The onsets share the error of HSE06's gap. In our tests on 44 magnetic insulators of 3d metals, HSE06 missed the measured gap, mostly an edge of absorption, by 0.7 eV on average, and was usually too wide.", "The remaining notes are on the crystal's structure and ground state.", "In our tests on five chlorides and bromides, the gap in r²SCAN with a U was up to 1.5 eV too narrow. We have tested no fluoride, whose gap may be several eV too narrow.", "r²SCAN+U can choose the wrong magnetic order, or give one to a crystal that really has none."], "structure": {"cell": {"a": 5.488, "b": 9.962, "c": 7.569, "beta": 109.88}, "sites": [["Ca", "4e", 0.0322, 0.0212, 0.2576], ["Co", "4e", 0.3911, 0.2467, 0.5993], ["F", "4e", 0.1016, 0.1215, 0.555], ["F", "4e", 0.143, 0.114, 0.0034], ["F", "4e", 0.326, 0.64, 0.3606], ["F", "4e", 0.3474, 0.2001, 0.3376], ["F", "4e", 0.3876, 0.6049, 0.8086]], "relaxed_in": "r²SCAN+U (U = 2.3 eV on Co)", "starting_structure": "a calculated one from the Alexandria database"}, "values": {"refractive_index_at_long_wavelengths": 1.52, "electronic_permittivity": 2.3, "refractive_index_at_589_nm": 1.54, "refractive_index_at_589_nm_by_polarisation": {"at 6° from c": 1.51, "nearly perpendicular to the bc plane": 1.55, "along b": 1.56}, "birefringence_at_long_wavelengths": 0.049, "birefringence_at_589_nm": 0.056, "abbe_number": 31, "onset_of_direct_absorption_at_1_per_μm_eV": 4.25, "onset_above_band_gap_eV": 0.04, "onset_of_direct_absorption_at_10_per_μm_eV": 4.82, "direct_absorption_at_589_nm_per_μm": 0, "efficiency_of_an_ideal_solar_cell_0.5_μm_thick_by_direct_absorption_percent": 0.0}, "ground_state": {"method": "r²SCAN+U", "program": "dft", "energy_above_hull_meV_per_atom": 14, "magnetic_order": "antiferromagnetic"}, "notes_on_the_results": {"notes": ["Every transition is moved up by 1.65 eV, which makes the least direct gap 4.22 eV, as in HSE06. That is also its band gap, to within 0.02 eV.", "The transition across r²SCAN+U's least direct gap, at Γ, is forbidden or nearly so: its Kane energy 2|p|²/m is under 0.01 eV. No transition at that point up to 3.0 eV higher has a mean Kane energy of 1 eV.", "The polarisations' onsets lie close together: their spread, from where one reaches 1 per μm to where all do, is 0.03 eV.", "Up to 11 eV, the mean ε₂, smoothed by 0.1 eV, has 5 peaks, of which the lowest in energy and the most prominent are 0.25 at 4.4 eV, 1.8 at 5.5 eV, 1.3 at 7.0 eV and 1.6 at 8.1 eV.", "The remaining notes are on the crystal's structure and ground state.", "The crystal lies 14 meV per atom above another structure of this formula, one from OQMD in space group C2/c."]}, "run_times": {"this_property": ["HSE06 single point with band energies (28 atoms, 24 k-points, bands at 4 k-points, spin-polarised): 2.4 min on 16 vCPUs (AMD EPYC).", "r²SCAN+U single point with independent-particle optics (28 atoms, 108 k-points, 248 bands, k·p interpolation between the k-points, spin-polarised): 3.6 min on 16 vCPUs (AMD EPYC).", "r²SCAN+U single point with independent-particle optics (28 atoms, 108 k-points, 1 k-point for the optics, 84 empty bands, spin-polarised): 3.5 min on 16 vCPUs (AMD EPYC).", "Together these used 2.5 vCPU-hours."]}}